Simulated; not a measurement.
{"formula": "Zr6RuTe2", "space_group": "P-62m", "property": "relaxed structure and formation energy", "method": {"name": "r²SCAN", "program": "dft", "known_error": "On compounds other than oxides and halides in our tests, it missed measured formation enthalpies by 0.06 eV per atom and volumes by 1.6% on average. Its competing phases and elements may have used any of our builds. Put on one zero, their energies agreed within 0.13 meV per atom in nine of ten, but about one magnetic run in fifty ended in another state."}, "notes": ["The values with spin–orbit coupling rest on a further run, with no atom moved. All the others leave it out.", "The hull is built from a list of measured and predicted phases of these elements, in the same method. Most of those were relaxed by a learned potential and then loosely by DFT, which in a few left the potential's cell as it was.", "In our tests the cohesive energies of 22 transition metals missed by 0.4 eV per atom on average, and a compound carries its elements' errors in proportion.", "The states at the Fermi level are averaged over about 0.1 eV.", "A label such as Zr1 counts that element's sites, in the structure's order.", "Our list of phases has no other structure of this formula, so none was compared.", "The relaxed crystal is itself among the listed phases, one from the Materials Project."], "caution": "Some of these results are doubtful; see the notes after them.", "values": {"formation_energy_eV_per_atom": -0.662, "energy_above_hull_meV_per_atom": 1, "cohesive_energy_eV_per_atom": 5.66, "band_gap_eV": 0.0, "states_at_fermi_level_per_eV_per_atom": 0.67, "unenhanced_sommerfeld_coefficient_mJ_per_K2_per_mol_of_atoms": 1.58, "density_g_per_cm3": 7.69, "volume_Å3_per_atom": 21.69, "magnetic_order": "none", "formation_energy_with_spin_orbit_eV_per_atom": -0.658, "band_gap_with_spin_orbit_eV": 0.0, "states_at_fermi_level_with_spin_orbit_per_eV_per_atom": 0.67, "dimensions_of_bonding": 3, "is_polar": false, "nearest_neighbours_Å": {"Zr–Ru": 2.66, "Zr–Te": 3.0}, "neighbours": {"Zr1": "4 Te at 3.00 Å, 1 Ru at 3.20 Å and 8 Zr (2 at 3.28, 4 at 3.33 and 2 at 3.63 Å)", "Zr2": "2 Ru at 2.66 Å (86° apart), 2 Te at 3.03 Å and 10 Zr at 3.28 to 3.63 Å", "Ru": "9 Zr (6 at 2.66 and 3 at 3.20 Å)", "Te": "9 Zr (6 at 3.00 and 3 at 3.03 Å)"}, "shortest_distances_of_other_pairs_Å": {"Ru–Ru": 3.63}, "lowest_mixture_of_other_formulas": [{"formula": "Zr3Te", "space_group": "I-4", "share_of_atoms": 0.635, "formation_energy_eV_per_atom": -0.577, "structure_is_from": "the Materials Project"}, {"formula": "ZrRu", "space_group": "Pm-3m", "share_of_atoms": 0.222, "formation_energy_eV_per_atom": -0.72, "structure_is_from": "the Materials Project"}, {"formula": "Zr5Te4", "space_group": "I4/m", "share_of_atoms": 0.143, "formation_energy_eV_per_atom": -0.961, "structure_is_from": "the Materials Project"}], "energy_above_that_mixture_meV_per_atom": 1}, "structure": {"cell": {"a": 7.881, "c": 3.629}, "sites": [["Zr", "3f", 0.4063, 0, 0], ["Zr", "3g", 0.753, 0, 0.5], ["Ru", "1a", 0, 0, 0], ["Te", "2d", "1/3", "2/3", 0.5]], "relaxed_in": "r²SCAN", "before_relaxation": {"source": "a calculated one from the Materials Cloud three-dimensional crystals database, as copied in the data set Massive Atomic Diversity", "space_group": "P-62m", "cell": {"a": 7.805, "c": 3.583}, "sites": [["Zr", "3f", 0.4057, 0, 0], ["Zr", "3g", 0.7518, 0, 0.5], ["Ru", "1a", 0, 0, 0], ["Te", "2d", "1/3", "2/3", 0.5]]}}, "notes_on_the_results": {"notes": ["A learned potential took the relaxation's first steps, and DFT finished it. Its relaxation looked for no distortion of lower symmetry, except any that an order of spins or orbitals brings. A separate calculation of its harmonic phonons, in the same method, gave an imaginary mode. That may mean that the crystal would distort at 0 K, but in a metal or a magnet it can also be only an error of that calculation. These values are for the structure as given.", "Through its 4 Te, Zr1 shares edges with 8 Zr, and corners with 16 Zr (Zr–Te–Zr 67 to 143°). Through its 2 Te, Zr2 shares edges with 2 Zr, and corners with 12 Zr (Zr–Te–Zr 67 to 143°). That count leaves out Ru.", "The formation energy is relative to ω-Zr (lower in r²SCAN than its usual form), hcp Ru and trigonal Te.", "No lower state came from starting with parallel spins."]}, "run_times": {"relaxation_and_ground_state": ["r²SCAN single point, 5 runs (9 atoms): from 11 s (250 k-points, light settings) to 26 s (250 k-points, spin-polarised, light settings) on 4 vCPUs (AMD EPYC), summing to 1.7 min.", "r²SCAN relaxation (9 atoms, 250 k-points, 5 steps): 29 s on 4 vCPUs (AMD EPYC).", "r²SCAN single point with band energies (9 atoms, 275 k-points, bands at 132 k-points): 13 s on 16 vCPUs (AMD EPYC).", "r²SCAN single point with density of states (9 atoms, 128 k-points, 1,024-point k-mesh for the density of states): 25 s on 4 vCPUs (AMD EPYC).", "r²SCAN+SOC single point with density of states (9 atoms, 128 k-points, 1,024-point k-mesh for the density of states): 29 s on 16 vCPUs (AMD EPYC).", "Together these used 21 vCPU-minutes."]}}